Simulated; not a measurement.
{"formula": "Li13Si4", "space_group": "Pbam", "property": "orbital make-up of the electronic states", "method": {"name": "r²SCAN, with Löwdin's projections of the states", "program": "our DFT code", "known_error": "In our tests on 61 crystals, our DFT code and VASP agreed within 0.05 eV on a centre and 1 point on a share nine times in ten, but another choice of orbitals often changes a share by 10 to 60% of itself, and typically moves a centre by 0.1 eV, or by 0.3 for an early metal's d and 0.7 for a metal's p."}, "notes": ["Our DFT code projects the states on free atoms' orbitals, made orthogonal by Löwdin's method, and our own script averages over energy, so counts and shares are approximate.", "A shell's centre is the mean energy of the middle 80% of its filled states, over all its element's atoms, and its marks are the means around their 10% and 90% points. Its count includes its share of the bonds, so a formally empty shell has one too.", "Energies are from the Fermi level, and states are counted down to −17 eV. A shell may have gaps between its marks, so its centre is a mean and needn't be a level. Weight in a distant band can pull a mark far out, and the centre too.", "Densities of states are of both spins, and are converged to about 5%, except beside narrow peaks and in dips. Those at the Fermi level are averaged over about 0.1 eV, so beside a steep edge they take in its tail.", "The rest of the states lies in shells that aren't named, such as most elements' outer s, or in no orbital, as between the atoms. Most metals' empty p shells aren't projected on, so their neighbours' counts and shares take in part of that weight."], "values": {"filled_shells": {"Si 3p": {"electrons_per_atom": 4.0, "centre_eV": -1.65, "lower_mark_eV": -3.3, "upper_mark_eV": -0.5}}, "states_at_the_fermi_level_per_eV_per_atom": 0.12, "mean_states_per_eV_per_atom_in_ranges_from_the_fermi_level": {"−1.5 to 0 eV": 0.38, "−0.3 to 0 eV": 0.19, "0 to 0.3 eV": 0.077, "0 to 1.5 eV": 0.11}, "shares_at_the_fermi_level_percent": {"Si 3p": 82, "the rest": 18}, "states_at_the_fermi_level_per_eV_per_atom_of_its_element": {"Si 3p": 0.4}}, "structure": {"cell": {"a": 7.918, "b": 15.099, "c": 4.436}, "sites": [["Li", "2a", 0, 0, 0], ["Li", "4g", 0.0963, 0.3041, 0], ["Li", "4g", 0.1506, 0.4726, 0], ["Li", "4g", 0.2291, 0.6517, 0], ["Li", "4h", 0.0924, 0.7446, 0.5], ["Li", "4h", 0.0943, 0.1069, 0.5], ["Li", "4h", 0.2418, 0.905, 0.5], ["Si", "4g", 0.0835, 0.8403, 0], ["Si", "4h", 0.0737, 0.5682, 0.5]], "relaxed_in": "r²SCAN", "starting_structure": "a measured one from the Crystallography Open Database"}, "ground_state": {"method": "r²SCAN", "program": "our DFT code", "energy_above_hull_meV_per_atom": 0, "magnetic_order": "none"}, "notes_on_the_results": {"notes": ["Within 1.5 eV of the Fermi level the density of states, per eV and atom and averaged over about 0.1 eV, is highest (0.52) at −1.00 eV. It stays above half of that from −2.28 to −0.28 eV, which reaches beyond those 1.5 eV. Within 1.5 eV of the Fermi level it is lowest (0.069) at +0.20 eV."]}, "run_times": {"this_property": ["Our DFT code, r²SCAN single point with density of states (34 atoms, 120 k-points, 675-point k-mesh for the density of states): 36 s on 16 vCPUs (AMD EPYC)."]}}